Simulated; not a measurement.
{"formula": "C12H15N3O4", "space_group": "P1", "property": "refractive index and optical absorption", "method": {"name": "r²SCAN+rVV10 by independent particles, moved to HSE06's gap, without excitons, local fields, phonons or spin–orbit coupling", "program": "dft", "known_error": "In our tests on three crystals of molecules or rare-gas atoms the refractive index was 6 to 9% too high, partly because their relaxed cells are denser than the measured ones."}, "notes": ["Local fields, which are strong in a molecule or a molecular ion, would lower the index most along its bonds, and can halve the birefringence, though they hardly changed a carbonate's.", "The onsets rest on HSE06's gap, which is too narrow in such crystals, and leave out excitons, which lower a real edge and so take back much of that error, or reverse it. In our two tests, that gap lay 0.3 and 0.4 eV above the measured edge of absorption.", "Coordinates of k are in the reciprocal axes of the conventional cell.", "The remaining notes are on the crystal's structure and ground state.", "In a crystal of molecules, the gap in r²SCAN+rVV10 was typically 35 to 45% narrower than by G₀W₀ in our tests."], "structure": {"cell": {"a": 8.209, "b": 8.656, "c": 9.584, "alpha": 65.34, "beta": 72.3, "gamma": 87.58}, "sites": [["C", "1a", 0, 0, 0], ["C", "1a", -0.0007, 0.0641, 0.7125], ["C", "1a", 0.0648, 0.6379, 0.7029], ["C", "1a", 0.0716, 0.9665, 0.8497], ["C", "1a", 0.1425, 0.4062, 0.2255], ["C", "1a", 0.1259, 0.1455, 0.9642], ["C", "1a", 0.183, 0.4899, 0.0514], ["C", "1a", 0.1909, 0.8343, 0.4348], ["C", "1a", 0.2144, 0.5632, 0.9061], ["C", "1a", 0.2172, 0.6503, 0.7436], ["C", "1a", 0.2948, 0.0928, 0.8845], ["C", "1a", 0.3545, 0.7547, 0.619], ["C", "1a", 0.4101, 0.3349, 0.6224], ["C", "1a", 0.4796, 0.1461, 0.3083], ["C", "1a", 0.4883, 0.9597, 0.3322], ["C", "1a", 0.529, 0.5554, 0.3458], ["C", "1a", 0.5368, 0.4577, 0.5038], ["C", "1a", 0.5398, 0.6371, 0.205], ["C", "1a", 0.5536, 0.7332, 0.0363], ["C", "1a", 0.571, 0.2612, 0.809], ["C", "1a", 0.667, 0.2074, 0.2678], ["C", "1a", 0.6867, 0.4767, 0.5459], ["C", "1a", 0.7031, 0.0206, 0.5385], ["C", "1a", 0.7343, 0.0441, 0.3659], ["H", "1a", 0.0214, 0.4443, 0.2836], ["H", "1a", 0.0486, 0.8298, 0.8849], ["H", "1a", 0.0634, 0.0311, 0.6114], ["H", "1a", 0.0636, 0.8787, 0.1994], ["H", "1a", 0.0973, 0.2642, 0.8775], ["H", "1a", 0.1307, 0.2669, 0.2705], ["H", "1a", 0.1268, 0.1613, 0.0707], ["H", "1a", 0.2415, 0.4418, 0.2644], ["H", "1a", 0.2912, 0.3095, 0.605], ["H", "1a", 0.3539, 0.0094, 0.973], ["H", "1a", 0.4, 0.1528, 0.4197], ["H", "1a", 0.4273, 0.2206, 0.2113], ["H", "1a", 0.4775, 0.7691, 0.6347], ["H", "1a", 0.4305, 0.7255, 0.0161], ["H", "1a", 0.482, 0.9442, 0.2268], ["H", "1a", 0.5702, 0.04, 0.5924], ["H", "1a", 0.6475, 0.6848, 0.9597], ["H", "1a", 0.5943, 0.868, 0.9951], ["H", "1a", 0.6789, 0.3081, 0.3054], ["H", "1a", 0.695, 0.2333, 0.0456], ["H", "1a", 0.7872, 0.1198, 0.5339], ["H", "1a", 0.812, 0.6735, 0.3286], ["H", "1a", 0.8399, 0.8245, 0.5898], ["H", "1a", 0.8277, 0.5156, 0.7803], ["H", "1a", 0.8706, 0.0395, 0.3085], ["H", "1a", 0.863, 0.0189, 0.7542], ["H", "1a", 0.8681, 0.0348, 0.0155], ["H", "1a", 0.9135, 0.615, 0.474], ["H", "1a", 0.9221, 0.4652, 0.93], ["H", "1a", 0.9133, 0.2889, 0.6831], ["O", "1a", 0.0241, 0.2445, 0.6546], ["O", "1a", 0.1849, 0.9283, 0.2973], ["O", "1a", 0.2557, 0.0088, 0.7973], ["O", "1a", 0.579, 0.1717, 0.9467], ["O", "1a", 0.6433, 0.9083, 0.3617], ["O", "1a", 0.7289, 0.8548, 0.6413], ["O", "1a", 0.7569, 0.2718, 0.1002], ["O", "1a", 1.005, 0.8495, 0.1371], ["N", "1a", 0.0566, 0.7261, 0.5528], ["N", "1a", 0.3427, 0.8436, 0.4691], ["N", "1a", 0.4266, 0.236, 0.7692], ["N", "1a", 0.698, 0.3819, 0.6941], ["N", "1a", 0.8197, 0.5864, 0.4367], ["N", "1a", 0.9247, 0.5411, 0.8152]], "relaxed_in": "r²SCAN+rVV10", "starting_structure": "a measured one from the Crystallography Open Database"}, "values": {"refractive_index_at_long_wavelengths": 1.74, "electronic_permittivity": 3.02, "refractive_index_at_589_nm": 1.79, "refractive_index_at_589_nm_by_polarisation": {"at 24° from b": 1.55, "at 17° from a": 1.74, "at 43° from c": 2.03}, "birefringence_at_long_wavelengths": 0.411, "birefringence_at_589_nm": 0.482, "abbe_number": 20, "onset_of_direct_absorption_at_1_per_μm_eV": 3.87, "onset_above_band_gap_eV": 0.05, "onset_of_direct_absorption_at_10_per_μm_eV": 4.09, "direct_absorption_at_589_nm_per_μm": 0, "efficiency_of_an_ideal_solar_cell_0.5_μm_thick_by_direct_absorption_percent": 0.1}, "ground_state": {"method": "r²SCAN+rVV10", "program": "dft", "energy_above_hull_meV_per_atom": 240, "magnetic_order": "none"}, "notes_on_the_results": {"notes": ["Every transition is moved up by 0.81 eV, which makes the least direct gap 3.87 eV, as in HSE06. The band gap in HSE06 is 3.82 eV, and without phonons nothing is absorbed between the two.", "The transition across r²SCAN+rVV10's least direct gap, at the zone-boundary point k = (0.5, 0, 0), is forbidden or nearly so: its Kane energy 2|p|²/m is under 0.01 eV. The first transition at that point whose mean Kane energy is 1 eV or more lies 0.33 eV higher.", "Some polarisation reaches 1 per μm at 3.87 eV, and at 4.91 eV all of them do, a spread of 1.05 eV. The first polarisation lies at 57° from c and the last at 16° from b, 86° apart. In between, the strongest absorption falls back to 0.04 per μm, at 4.81 eV.", "Up to 11 eV, the mean ε₂, smoothed by 0.1 eV, has peaks of 4.0 at 4.2 eV, 3.4 at 5.1 eV, 2.4 at 6.3 eV and 2.5 at 7.5 eV.", "The remaining notes are on the crystal's structure and ground state.", "Its volume ends 7% smaller than in the measured structure from which it began. The calculation leaves out thermal and zero-point expansion."]}, "run_times": {"this_property": ["HSE06 single point with band energies (68 atoms, 12 k-points, bands at 6 k-points): 35 s on 16 vCPUs (AMD EPYC).", "r²SCAN+rVV10 single point with independent-particle optics (68 atoms, 36 k-points, 253 bands, k·p interpolation between the k-points): 94 s on 16 vCPUs (Intel Xeon).", "r²SCAN+rVV10 single point with independent-particle optics (68 atoms, 36 k-points, 1 k-point for the optics, 92 empty bands): 47 s on 16 vCPUs (AMD EPYC).", "Together these used 47 vCPU-minutes."]}}